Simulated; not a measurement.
{"formula": "Gd2Co2Br", "space_group": "P-6m2", "property": "magnetic ground state among collinear orders", "method": {"name": "r²SCAN", "program": "dft", "known_error": "On metals of V to Ni other than oxides and halides in our tests, it told rightly whether a magnet has a net moment or is an antiferromagnet in 82 of 96, made strong magnets' net moments 14% too large on average, and gave moments to 13 of 22 that have no magnetic order. Its competing phases and elements may have used any of our builds. Put on one zero, their energies agreed within 0.13 meV per atom in nine of ten, but about one magnetic run in fifty ended in another state."}, "notes": ["The moments are spins alone, and a site's is that within a sphere whose radius is about 0.4 of its atom's shortest bond.", "A label such as Co1 counts that element's sites, in the structure's order.", "The polarisation is averaged over about 0.1 eV.", "Moments that are too large can reverse the polarisation's sign, as they do in iron.", "In our tests r²SCAN made most magnetic metals' net moments too large, a few by over half. A weak moment can be several times too large, and even a large one may not be real."], "caution": "Some of these results are doubtful; see the notes after them.", "structure": {"cell": {"a": 3.953, "c": 8.266}, "sites": [["Gd", "2g", 0, 0, 0.2195], ["Co", "1c", "1/3", "2/3", 0], ["Co", "1e", "2/3", "1/3", 0], ["Br", "1d", "1/3", "2/3", 0.5]], "relaxed_in": "r²SCAN", "starting_structure": "a calculated one, made by putting other elements into a structure from the Materials Project or the Crystallography Open Database and relaxing it with the learned potential PET-OMat"}, "values": {"magnetic_order": "ferrimagnetic", "kind_of_order_is_decided_in_this_method": true, "net_moment_μB_per_formula_unit": 12.76, "magnetisation_T": 1.33, "site_moments_μB": {"Gd": 7.3, "Co1": -1.57, "Co2": -1.6}, "spin_polarisation_at_fermi_level_percent": 50, "list_of_orders": [{"order": "the ground state's order (spins opposed in none of the Co1–Co2 pairs at 2.28 Å, none of the Gd–Gd pairs at 3.63 Å, none at 4.64 Å and all of the Co1–Gd pairs at 2.92 Å)", "energy_meV_per_magnetic_atom": -37}, {"order": "spins opposed in none of the Co1–Co2 pairs at 2.28 Å, none of the Gd–Gd pairs at 3.63 Å, all at 4.64 Å and all of the Co1–Gd pairs at 2.92 Å", "energy_meV_per_magnetic_atom": -36}, {"order": "spins opposed in none of the Co1–Co2 pairs at 2.28 Å, all of the Gd–Gd pairs at 3.63 Å, all at 4.64 Å and half of the Co1–Gd pairs at 2.92 Å", "energy_meV_per_magnetic_atom": -12.9}, {"order": "parallel spins", "energy_meV_per_magnetic_atom": 0}]}, "ground_state": {"method": "r²SCAN", "program": "dft", "energy_above_hull_meV_per_atom": 0}, "notes_on_the_results": {"notes": ["By their coarse meshes of k-points, the list's energies can be several meV off.", "Spins are parallel out to 2.28 Å, and opposed in all of the Co1–Gd pairs at 2.92 Å and in all of the Co2–Gd pairs at 2.92 Å.", "This is the lowest state found from 18 collinear starts. The list's distances and energies, per Gd or Co atom, are from rougher runs with fewer k-points, on the structure relaxed from parallel spins. With the full k-points, and relaxed only where that promised a gain, this state lies 36 meV per Gd or Co atom below parallel spins. Relaxing this order promised next to no gain, so its structure is the one to which the parallel start relaxed. The list leaves out further states, from +3.6 up."]}}